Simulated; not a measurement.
{"formula": "Sr2LaUO6", "space_group": "P2_1/c", "property": "magnetic ordering temperature, exchange couplings and magnons", "method": {"name": "r²SCAN+U (U = 1 eV on uranium) fit to collinear orders' energies, with a classical Monte Carlo", "program": "The DFT code and UppASD 6.0.2", "known_error": "Our tests had too few crystals with such spins to give its error."}, "notes": ["These values belong to the calculated collinear order, which may well not be the real one, and another order would have others.", "The couplings are from the energies of collinear orders, with the relaxed crystal held. 17 runs were made, in cells of up to 40 atoms. The k-meshes have 16 to 36 points.", "The Curie–Weiss temperature is much rougher than an ordering temperature, and can have the wrong sign where couplings compete.", "With the same couplings, quantum spins S would have mean-field and Curie–Weiss temperatures (S + 1)/S times as large as these classical ones.", "With a U the couplings and magnons may still be too strong. Classical spins order too low, which can hide that in the temperature.", "The remaining notes are on the crystal's structure and ground state.", "The ground state's moments on uranium are the spins alone, without the orbital moments that spin–orbit coupling brings. The real moments on uranium, and their order, may be quite different, or they may vanish.", "In our tests on UO₂, CeO₂ and CeF₃, the gap in r²SCAN+U was about 1 to 3 eV too narrow (against the measured gaps in Chen and Kaltsoyannis, J. Phys. Chem. C 126, 11426, 2022; Lukens et al., Chemical Science, 2023; and Itoh et al., Journal of Luminescence, 2009).", "With spin–orbit coupling a gap in r²SCAN+U is usually too narrow, so it needn't be nearer the real one than the gap without.", "r²SCAN+U can choose the wrong magnetic order, or give one to a crystal that really has none."], "caution": "Some of these results are doubtful; see the notes after them.", "structure": {"cell": {"a": 6.043, "b": 6.24, "c": 10.571, "beta": 124.83}, "sites": [["Sr", "4e", 0.2609, 0.0486, 0.7469], ["La", "2a", 0, 0, 0], ["U", "2d", 0.5, 0, 0.5], ["O", "4e", 0.1504, 0.0544, 0.2658], ["O", "4e", 0.2672, 0.6851, 0.0555], ["O", "4e", 0.3859, 0.2152, 0.0692]], "relaxed_in": "r²SCAN+U (U = 1 eV on uranium)", "starting_structure": "a calculated one from the Alexandria database"}, "values": {"curie_temperature_K": null}, "ground_state": {"method": "r²SCAN+U", "program": "dft", "energy_above_hull_meV_per_atom": 0, "magnetic_order": "ferromagnetic", "kind_of_order_is_decided_in_this_method": false}, "notes_on_the_results": {"notes": ["Because of the f moments of U, none of the figures below is given as a value.", "They are fitted to E = −Σ J e·e over pairs of unit vectors, so a positive J favours parallel spins. There are 6 couplings, out to 8.7 Å, which take in those of longer bonds. Of the couplings, 1 is too small to tell from none, and taken as none. The fit has no separate term for one bond within that reach, at 8.69 Å, so its coupling is either missing or taken in by others. The fit misses the energies by 0.00 meV per spin, where those energies span 0.29 meV per spin. The spins are U 1.0 μB, by the orders' net moments. Spin–orbit coupling is left out, and the functional describes the f moments of U badly, so what follows may be far from the truth. One of the orders lies 0.19 meV per spin below the calculated order.", "The chief couplings in meV, each with the first atom's number of such neighbours: U–U +0.01 (2 at 6.04 Å), +0.02 (4 at 6.14 Å), 0.00 (4 at 6.14 Å), −0.08 (2 at 8.68 Å), −0.03 (2 at 8.68 Å).", "All of one atom's couplings add up to: U −0.10 meV.", "Cooled in UppASD, the model ends in another collinear order, 0.19 meV per spin below this order. In that state the U–U pairs at 6.14 Å that are parallel in this order have a mean cosine of 0.00, and the U–U pairs at 8.68 Å that are parallel in this order have a mean cosine of −1.00.", "In a classical Monte Carlo (UppASD) the cooled state orders at 0.77 K, against 1.1 K in mean field. That state isn't the collinear order that was calculated. The order's stiffness depends on distant couplings, which stand in for all longer ones, so the Monte Carlo's figure is rough. The Curie–Weiss temperature is −0.39 K for these classical spins.", "The remaining notes are on the crystal's structure and ground state.", "The magnetic order is undecided, since the lowest states are too close to rank with confidence.", "The gap depends on the order: in r²SCAN+U and on the same k-points, another state, with opposed spins and no net moment, has a gap that is 0.12 eV wider."]}, "run_times": {"this_property": ["r²SCAN+U single point, 16 runs (spin-polarised): from 31 s (20 atoms, 36 k-points) to 1.8 min (40 atoms, 18 k-points) on 16 vCPUs, summing to 16 min.", "r²SCAN+U single point (20 atoms, 36 k-points, spin-polarised): 77 s on 4 vCPUs (Intel Xeon).", "UppASD, classical Heisenberg Monte Carlo temperature scan with the model's ground state (2 spins and 14 couplings per cell, supercells of some thousands of spins): 28 s on 16 vCPUs (AMD EPYC).", "Together these used 4.5 vCPU-hours."]}}